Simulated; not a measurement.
{"formula": "C10H2Cl4F3NO2", "space_group": "P-1", "property": "band gap", "method": {"name": "HSE06, without phonons or spin–orbit coupling, but for the values that name the coupling", "program": "dft", "known_error": ""}, "notes": ["HSE06's band edges were sought on its k-mesh, at points where the ground state's bands lie at or near their edges, and where its own levels pointed to a narrower gap. So a place that symmetry doesn't fix is usually taken from those bands, and is only rough.", "Coordinates of k are in the reciprocal axes of the conventional cell."], "values": {"band_gap_eV": 3.61, "gap_type": "indirect, but nearly direct", "valence_top_at": "zone-boundary point k = (−0.5, 0.5, 0.5)", "conduction_bottom_at": "zone-boundary point k = (0.5, 0, 0)", "least_direct_gap_eV": 3.63, "least_direct_gap_at": "near k = (−0.48, 0.42, 0.63)", "band_gap_with_spin_orbit_eV": 3.61}, "structure": {"cell": {"a": 4.789, "b": 10.842, "c": 12.069, "alpha": 102.31, "beta": 102.35, "gamma": 92.72}, "sites": [["C", "2i", 0.0611, 0.4926, 0.2107], ["C", "2i", 0.0752, 0.3813, 0.6315], ["C", "2i", 0.0686, 0.386, 0.1253], ["C", "2i", 0.0909, 0.7266, 0.875], ["C", "2i", 0.105, 0.51, 0.7079], ["C", "2i", 0.1052, 0.9196, 0.3453], ["C", "2i", 0.2206, 0.6206, 0.239], ["C", "2i", 0.2431, 0.7308, 0.7884], ["C", "2i", 0.2434, 0.8159, 0.3976], ["C", "2i", 0.2555, 0.6205, 0.7045], ["H", "2i", 0.2094, 0.8282, 0.4856], ["H", "2i", 0.4723, 0.8256, 0.401], ["O", "2i", 0.1896, 0.341, 0.5527], ["O", "2i", 0.4046, 0.6596, 0.197], ["N", "2i", 0.122, 0.6909, 0.3323], ["Cl", "2i", 0.1034, 0.8581, 0.9823], ["Cl", "2i", 0.2632, 0.3888, 0.0222], ["Cl", "2i", 0.4212, 0.87, 0.7864], ["Cl", "2i", 0.4536, 0.6249, 0.6032], ["F", "2i", 0.1459, 0.916, 0.2383], ["F", "2i", 0.1801, 0.0877, 0.663], ["F", "2i", 0.2173, 0.0343, 0.4129]], "relaxed_in": "r²SCAN+rVV10", "starting_structure": "a measured one from the Crystallography Open Database"}, "ground_state": {"method": "r²SCAN+rVV10", "program": "dft", "energy_above_hull_meV_per_atom": 145, "band_gap_eV": 2.84, "magnetic_order": "none"}, "notes_on_the_results": {"notes": ["Spin–orbit coupling doesn't change the gap in r²SCAN on this structure, and so is taken not to change HSE06's."]}, "run_times": {"this_property": ["HSE06 single point with band energies (44 atoms, 20 k-points, bands at 8 k-points): 67 s on 32 vCPUs (Intel Xeon).", "r²SCAN single point, 2 runs (44 atoms): 5 s (20 k-points) and 29 s (72 k-points) on 16 vCPUs.", "r²SCAN single point with band energies, 3 runs (44 atoms, 20 k-points): from 32 s (bands at 45 k-points) to 36 s (bands at 76 k-points) on 16 vCPUs (Intel Xeon), summing to 1.7 min.", "r²SCAN+SOC single point with band energies (44 atoms, 20 k-points, with a search for the band edges over many further k-points): 52 s on 16 vCPUs (Intel Xeon).", "Together these used 86 vCPU-minutes.", "Of these, the runs added for a study of the band edges with spin–orbit coupling (methods run: r²SCAN, r²SCAN+SOC) used 50 vCPU-minutes.", "A calculation may also rest on runs that weren't added for it."]}}